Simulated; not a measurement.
{"formula": "Fe2VCl8", "space_group": "C2/m", "property": "electric field gradients and quadrupole couplings", "method": {"name": "r²SCAN+U+rVV10 (U = 2.5 eV on Fe and 1 eV on V)", "program": "dft", "known_error": "In our tests on 74 crystals, none a known magnet or with a U, 83 quadrupole couplings lay typically 10% from the measured ones, but small ones can be far off, and in four salts with nearly degenerate d orbitals Fe's Mössbauer splittings were mostly 1.6 to 3 times too large."}, "notes": ["The gradients are for atoms at rest. Vzz is the tensor's principal value of largest size. A coupling is the size of eQVzz/h, for the isotope's tabulated quadrupole moment Q (Stone, IAEA, INDC(NDS)-0833, 2021). A site's number counts its element's sites in the structure's order.", "The gradients are those of the magnetic state, whose order, uneven filling of the orbitals or slight distortion can give a site a gradient or an asymmetry that the structure's symmetry forbids. Where it makes a site's atoms differ, the largest is given. An NQR line leaves out the hyperfine field of that order, which would split it.", "The remaining notes are on the crystal's structure and ground state.", "In our tests on five chlorides and bromides, the gap in r²SCAN with a U was up to 1.5 eV too narrow.", "r²SCAN+U+rVV10 can choose the wrong magnetic order, or give one to a crystal that really has none."], "caution": "The crystal's structure or ground state is in some doubt; see the notes after the results.", "structure": {"cell": {"a": 12.628, "b": 7.36, "c": 5.892, "beta": 92.38}, "sites": [["Fe", "4i", 0.1695, 0, 0.6233], ["V", "2a", 0, 0, 0], ["Cl", "4i", 0.1641, 0, 0.2418], ["Cl", "4i", 0.3348, 0, 0.7269], ["Cl", "8j", 0.0796, 0.2344, 0.7653]], "relaxed_in": "r²SCAN+U+rVV10 (U = 2.5 eV on Fe and 1 eV on V)", "starting_structure": "a calculated one from the Alexandria database"}, "values": {"sites": {"Fe": {"Vzz_1e21_V_per_m2": -2.76, "asymmetry": 0.04}, "V": {"Vzz_1e21_V_per_m2": 1.61, "asymmetry": 0.54, "isotope": "51V", "quadrupole_coupling_size_MHz": 2.02, "highest_NQR_line_MHz": 0.42}, "Cl1": {"Vzz_1e21_V_per_m2": 11.4, "asymmetry": 0.55, "Vzz_axis": "at 15° to its shortest bond (to Fe)", "isotope": "35Cl", "quadrupole_coupling_size_MHz": 22.5, "highest_NQR_line_MHz": 11.8}, "Cl2": {"Vzz_1e21_V_per_m2": 9.69, "asymmetry": 0.0, "Vzz_axis": "towards a neighbouring Fe", "isotope": "35Cl", "quadrupole_coupling_size_MHz": 19.1, "highest_NQR_line_MHz": 9.57}, "Cl3": {"Vzz_1e21_V_per_m2": -9.93, "asymmetry": 0.51, "Vzz_axis": "at 90° to its shortest bond (to Fe)", "isotope": "35Cl", "quadrupole_coupling_size_MHz": 19.6, "highest_NQR_line_MHz": 10.2}}}, "ground_state": {"method": "r²SCAN+U+rVV10", "program": "dft", "energy_above_hull_meV_per_atom": 87, "magnetic_order": "antiferromagnetic"}, "notes_on_the_results": {"notes": ["By Löwdin's projections, Cl1's p orbital along the axis of Vzz holds 1.73 electrons, and the two across it 1.90 each on average; Cl2's p orbital along the axis of Vzz holds 1.73 electrons, and the two across it 1.89 each on average; Cl3's p orbital along the axis of Vzz holds 1.92 electrons, and the two across it 1.77 each on average. These counts move charge from anions to cations, so they compare only between sites with like neighbours, and to about 0.03 electron. In our tests an imbalance of under 0.2 electron followed the gradient poorly.", "The remaining notes are on the crystal's structure and ground state.", "The crystal's relaxation moved far from the starting structure."]}, "run_times": {"this_property": ["r²SCAN+U+rVV10 single point with electric field gradients (22 atoms, 80 k-points, spin-polarised): 41 s on 16 vCPUs (Intel Xeon).", "r²SCAN+U+rVV10 single point (22 atoms, 80 k-points, spin-polarised): 76 s on 16 vCPUs (Intel Xeon).", "Together these used 31 vCPU-minutes."]}}